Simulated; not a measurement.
{"formula": "C9H12Br2CuN4O3", "space_group": "P-1", "property": "magnetic ground state among collinear orders", "method": {"name": "r²SCAN+rVV10", "program": "dft", "known_error": "On insulators without a U in our tests, it told rightly whether a magnet has a net moment or is an antiferromagnet in 124 of 135, missed measured ordered moments by 0.4 μB on average, and gave an order to 9 of 22 that really have none. Its competing phases and elements may have used any of our builds. Put on one zero, their energies agreed within 0.13 meV per atom in nine of ten, but about one magnetic run in fifty ended in another state."}, "notes": ["The moments are spins alone, and a site's is that within a sphere whose radius is about 0.4 of its atom's shortest bond.", "A label such as O1 counts that element's sites, in the structure's order.", "r²SCAN binds monovalent Cu in oxides too weakly against divalent Cu and the metal, by about 0.1 eV for each Cu atom in our test against measurement. So it makes Cu₂O unstable against CuO and Cu, though the real one is stable. r²SCAN binds monovalent Cu in halides too weakly against divalent Cu and the metal, by 0.3 to 0.5 eV for each Cu atom in our tests against measurement. So it makes the real CuCl, CuBr and CuI unstable, and halides with less Cu too stable.", "Without a U, the gap in r²SCAN+rVV10 of a compound with moments on an open d shell can be several times too narrow."], "caution": "Some of these results are doubtful; see the notes after them.", "values": {"magnetic_order": "antiferromagnetic", "kind_of_order_is_decided_in_this_method": false, "net_moment_μB_per_formula_unit": 0.0, "site_moments_μB": {"Cu": [0.65, -0.65], "O1": [0.08, -0.08], "O2": [0.05, -0.05], "N1": [0.05, -0.05], "Br2": [0.05, -0.05]}, "list_of_orders": [{"order": "spins opposed in all of the Cu–Cu pairs at 5.33 Å, all at 6.97 Å and none at 7.64 Å", "energy_meV_per_magnetic_atom": -0.2}, {"order": "spins opposed in all of the Cu–Cu pairs at 5.33 Å, none at 6.97 Å and all at 7.64 Å", "energy_meV_per_magnetic_atom": -0.2}, {"order": "spins opposed in all of the Cu–Cu pairs at 5.33 Å, none at 6.97 Å and none at 7.64 Å", "energy_meV_per_magnetic_atom": -0.2}, {"order": "the ground state's order (spins opposed in all of the Cu–Cu pairs at 5.33 Å, all at 6.97 Å and all at 7.64 Å)", "energy_meV_per_magnetic_atom": -0.1}, {"order": "parallel spins", "energy_meV_per_magnetic_atom": 0}]}, "structure": {"cell": {"a": 7.5, "b": 8.684, "c": 10.546, "alpha": 95.03, "beta": 97.17, "gamma": 108.29}, "sites": [["Cu", "2i", 0.228, 0.2323, 0.1845], ["C", "2i", 0.0219, 0.9603, 0.3028], ["C", "2i", 0.0284, 0.8578, 0.4007], ["C", "2i", 0.0957, 0.3409, 0.9705], ["C", "2i", 0.1559, 0.0705, 0.7791], ["C", "2i", 0.1746, 0.9786, 0.8841], ["C", "2i", 0.2089, 0.875, 0.4845], ["C", "2i", 0.3012, 0.2888, 0.6602], ["C", "2i", 0.3174, 0.1989, 0.7593], ["C", "2i", 0.4932, 0.754, 0.1552], ["O", "2i", 0.1811, 0.0707, 0.2969], ["O", "2i", 0.252, 0.3676, 0.043], ["O", "2i", 0.3774, 0.8499, 0.1921], ["N", "2i", 0.0344, 0.86, 0.9088], ["N", "2i", 0.0622, 0.7796, 0.0097], ["N", "2i", 0.0784, 0.426, 0.874], ["N", "2i", 0.1312, 0.2573, 0.5853], ["H", "2i", 0.0457, 0.5899, 0.1853], ["H", "2i", 0.1273, 0.3277, 0.5108], ["H", "2i", 0.1906, 0.816, 0.0739], ["H", "2i", 0.1855, 0.8003, 0.5624], ["H", "2i", 0.1959, 0.5147, 0.8579], ["H", "2i", 0.284, 1.0033, 0.5227], ["H", "2i", 0.3019, 0.8357, 0.4264], ["H", "2i", 0.3118, 0.011, 0.9461], ["H", "2i", 0.4189, 0.3869, 0.6381], ["H", "2i", 0.4125, 0.6283, 0.1638], ["H", "2i", 0.4502, 0.9669, 0.209], ["H", "2i", 0.4903, 0.2408, 0.946], ["Br", "2i", 0.1924, 0.4668, 0.3485], ["Br", "2i", 0.4366, 0.7465, 0.789]], "relaxed_in": "r²SCAN+rVV10", "starting_structure": "a measured one from the Crystallography Open Database"}, "ground_state": {"method": "r²SCAN+rVV10", "program": "dft", "energy_above_hull_meV_per_atom": 213}, "notes_on_the_results": {"notes": ["By their coarse meshes of k-points, the list's energies can be several meV off.", "The lowest orders that were compared lie within 1 meV per magnetic atom of each other, so in this method the crystal would order only below about 10 K, if at all, unless other pairs of spins couple more strongly.", "The magnetic order is undecided, since the lowest states are too close to rank with confidence. One of them has a net moment of 1.0 μB per formula unit, and the values are for another. Spins are opposed in all of the Cu–Cu pairs at 5.33 Å and in all at 6.97 Å. The spins form alternating (001) layers, 3.8 to 6.5 Å apart.", "This is the lowest state found from 17 collinear starts. The list's distances and energies, per Cu, are from rougher runs with fewer k-points, on the structure relaxed from parallel spins. With the full k-points, and relaxed only where that promised a gain, this state lies 0.1 meV per Cu below parallel spins. Relaxing this order promised next to no gain, so its structure is the one to which the parallel start relaxed. In the rougher runs, an opposed order at +0.2 meV per Cu has a gap in r²SCAN+rVV10 that is 0.07 eV wider than parallel spins'. The list leaves out further states, from 0.0 up."]}}